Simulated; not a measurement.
{"formula": "Sc0.5Cr0.5N", "space_group": "Fm-3m", "property": "random alloy", "of": {"alloy": "Sc1-xCrxN", "x": 0.5}, "method": {"name": "r²SCAN on a special quasirandom cell of 64 atoms, at 0 K and without the entropy of mixing; the gap is HSE06's without spin–orbit coupling, from that cell's highest filled level to its lowest empty one", "program": "The DFT code, and icet 4.0 for the arrangement", "known_error": "In our tests on 44 magnetic insulators of 3d metals, HSE06 missed the measured gap, mostly an edge of absorption, by 0.7 eV on average, and was usually too wide."}, "notes": ["The gap is that of one small arrangement, whose outermost levels may lie on a few atoms, so it can differ in a larger cell.", "The cell's spins were started in the antiferromagnetic order that was found for CrN. No other start was tried, so a lower state may exist, and a real alloy's spins may be disordered. The mixing energy is taken from each end member's own lowest state, which for ScN has no moments.", "Without a U, r²SCAN's gap in a compound with moments on an open d shell can be several times too narrow, or missing.", "HSE06 can hold up the moments of an open d shell, and open a false gap in a compound that is really a metal, or make a real gap far too wide.", "r²SCAN can choose the wrong magnetic order for an end member, or give one to a crystal that really has none.", "The distances are means over each shared site's 6 nearest atoms."], "structure": {"cell": {"a": 4.321}, "sites": [[{"Sc": 0.5, "Cr": 0.5}, "4a", 0, 0, 0], ["N", "4b", 0.5, 0.5, 0.5]], "relaxed_in": "r²SCAN", "starting_structure": "one between the relaxed ScN and CrN, both begun in the structure of ScN, which is a measured one from the Crystallography Open Database"}, "values": {"band_gap_eV": 1.8, "mixing_energy_meV_per_atom": 27.3, "interaction_parameter_eV_per_shared_site": 0.219, "formation_energy_eV_per_atom": -1.494, "net_spin_moment_μB_per_atom": 0.0, "mean_sizes_of_spin_moments_in_atomic_spheres_μB": {"Cr": 2.36}, "density_g_per_cm3": 5.14, "volume_Å3_per_atom": 10.09, "volume_above_vegards_law_percent": 0.1, "mean_nearest_neighbour_distances_Å": {"Sc–N": 2.19, "Cr–N": 2.13}}, "ground_state": {"method": "r²SCAN", "program": "dft", "energy_above_hull_meV_per_atom": 49}, "notes_on_the_results": {"notes": ["Among measured and predicted phases the hull is of ScCrN2 (R-3m), and lies 22 meV per atom below the end members in this structure, from which the mixing energy is taken.", "The structure is the supercell's average, in ScN's symmetry, and the atoms lie up to 0.14 Å from its sites. A learned potential took the relaxation's first steps, and DFT finished it.", "The formation energy is relative to antiferromagnetic bcc Cr, hcp Sc (ferromagnetic in r²SCAN, unlike the real metal; the moments lower it by about 40 meV per atom) and N₂ molecules.", "The crystal lies 49 meV per atom above another structure of this formula, one from our own calculations in space group R-3m. That structure has a formation energy of −1.543 eV per atom and 10.0 Å³ per atom, and is listed with 4 atoms in its primitive cell. On its own mesh of k-points, that structure's gap is 1.4 eV in r²SCAN (a full calculation may find another magnetic order, and a gap that differs by about 1 eV)."]}, "run_times": {"this_property": ["r²SCAN single point, 20 runs: from 2 s (2 atoms, 7×7×7 k-mesh, spin-polarised) to 16 s (8 atoms, 864 k-points, spin-polarised, light settings) on 4 vCPUs (AMD EPYC), summing to 1.9 min.", "r²SCAN single point, 3 runs (spin-polarised): from 7 s (8 atoms, 1,024 k-points, light settings) to 2.7 min (64 atoms, 54 k-points) on 16 vCPUs (AMD EPYC), summing to 3.0 min.", "r²SCAN relaxation, 6 runs: from 2 s (2 atoms, 9×9×9 k-mesh, 4 steps) to 11 s (2 atoms, 22×22×22 k-mesh, spin-polarised, 4 steps) on 4 vCPUs (AMD EPYC), summing to 50 s.", "r²SCAN relaxation, 4 runs (spin-polarised): from 7 s (8 atoms, 240 k-points, 7 steps) to 3.7 min (64 atoms, 36 k-points, 5 steps) on 16 vCPUs (AMD EPYC), summing to 4.1 min.", "r²SCAN single point with band energies, 4 runs: from 2 s (2 atoms, 10×10×10 k-mesh, bands at 12 k-points) to 14 s (8 atoms, 864 k-points, bands at 24 k-points, spin-polarised) on 4 vCPUs (AMD EPYC), summing to 30 s.", "r²SCAN single point with band energies, 3 runs (spin-polarised): from 11 s (8 atoms, 864 k-points, bands at 301 k-points) to 9.3 min (64 atoms, 54 k-points, bands at 146 k-points) on 16 vCPUs (AMD EPYC), summing to 12 min.", "The learned potential PET-OMat, first guess at the structure, which DFT may not use (2 atoms): 12 s on 4 vCPUs (AMD EPYC).", "The learned potential PET-OMat, relaxations of the shaken end members, with the choice of their supercell (64 atoms): 15 s on 4 vCPUs (Intel Xeon).", "icet and the learned potential PET-OMat, search for a special quasirandom structure, and its relaxation to start DFT from (64 atoms): 14 s on 4 vCPUs (Intel Xeon).", "HSE06 single point with band energies (64 atoms, 12 k-points, bands at 2 k-points, spin-polarised): 3.0 min on 32 vCPUs (AMD EPYC).", "Together these used 7.1 vCPU-hours.", "Its runs, timed or not, include those on its pure end members."]}}